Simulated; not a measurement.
{"formula": "K2InSn2Cl7", "space_group": "Imm2", "property": "effective masses", "method": {"name": "r²SCAN+rVV10 without spin–orbit coupling or phonons, as the bare bands' conductivity masses, averaged over each edge's carriers at 300 K", "program": "The DFT code and BoltzTraP2 26.3.1", "known_error": "In our tests against HSE06 with spin–orbit coupling, r²SCAN's mean masses were 8% off for the electrons of 12 semiconductors and 13% off for the holes of nine, which were mostly too light."}, "notes": ["A carrier's mass is the harmonic mean over directions.", "The distance to the next band is the least at one k-point, among the states within 0.1 eV of the edge.", "Spin–orbit coupling on its heavy atoms can change the masses markedly.", "Values are capped at 50 mₑ. A heavier mass is only rough, and the interpolation's noise can make it far too light.", "Coordinates of k are in the reciprocal axes of the conventional cell.", "The remaining notes are on the crystal's structure and ground state.", "The gap of a halide in r²SCAN+rVV10 is typically 25 to 35% too narrow, by our tests.", "With spin–orbit coupling a gap in r²SCAN+rVV10 is usually too narrow, so it needn't be nearer the real one than the gap without."], "caution": "The crystal's structure or ground state is in some doubt; see the notes after the results.", "structure": {"cell": {"a": 5.576, "b": 23.839, "c": 6.042}, "sites": [["K", "4d", 0, 0.2817, 0], ["In", "2a", 0, 0, 0.4253], ["Sn", "4d", 0, 0.3891, 0.5659], ["Cl", "2b", 0, 0.5, 0.6634], ["Cl", "4d", 0, 0.1006, 0.0919], ["Cl", "4d", 0, 0.2673, 0.4937], ["Cl", "4d", 0, 0.4064, 0.1593]], "relaxed_in": "r²SCAN+rVV10", "starting_structure": "a calculated one from the Alexandria database"}, "values": {"electron_mass_mₑ": 0.41, "electron_masses_by_direction_mₑ": {"along a": 0.15, "along c": 1.4, "along b": "over 50"}, "electron_density_of_states_mass_mₑ": 1.3, "effective_density_of_conduction_states_at_300_K_per_cm3": 3.9e+19, "conduction_bottom_at": "zone-boundary point k = (0.5, 0.5, 0.5)", "distance_to_the_next_conduction_band_eV": 0.26, "hole_mass_mₑ": 0.55, "hole_masses_by_direction_mₑ": {"along a": 0.23, "along c": 0.91, "along b": "over 50"}, "hole_density_of_states_mass_mₑ": 1.3, "effective_density_of_valence_states_at_300_K_per_cm3": 3.9e+19, "valence_top_at": "zone-boundary point k = (0.5, 0.5, 0.5)", "distance_to_the_next_valence_band_eV": 0.31}, "ground_state": {"method": "r²SCAN+rVV10", "program": "dft", "energy_above_hull_meV_per_atom": 119, "magnetic_order": "none"}, "notes_on_the_results": {"notes": ["Electrons, whose edge lies at the zone-boundary point k = (0.5, 0.5, 0.5): 0.15 mₑ along a, 1.36 along c and 760 along b, with a harmonic mean of 0.41. Their density-of-states mass, with all bands and valleys, is 1.34 mₑ. At the edge's own wavevector, the next band lies 0.34 eV higher. Among the states within 0.1 eV of the edge, that vertical distance falls to about 0.26 eV.", "Holes, whose edge lies at the zone-boundary point k = (0.5, 0.5, 0.5): 0.23 mₑ along a, 0.91 along c and over 60000 along b, with a harmonic mean of 0.55. Their density-of-states mass, with all bands and valleys, is 1.34 mₑ. At the edge's own wavevector, the next band lies 0.31 eV lower. Among the states within 0.1 eV of the edge, that vertical distance is no smaller.", "The remaining notes are on the crystal's structure and ground state.", "The crystal's relaxation moved far from the starting structure."]}, "run_times": {"this_property": ["r²SCAN+rVV10 single point with band energies, 6 runs (12 atoms, 25 k-points): from 4 s (bands at 33 k-points) to 16 s (bands at 320 k-points) on 16 vCPUs (AMD EPYC), summing to 66 s.", "r²SCAN+rVV10 single point with band energies (12 atoms, 25 k-points, bands at 1 k-point): 6 s on 4 vCPUs (AMD EPYC).", "BoltzTraP2, band interpolation and Boltzmann transport (12 atoms, 6 bands, 559 irreducible k-points): 13 s on 4 vCPUs (AMD EPYC).", "Together these used 19 vCPU-minutes."]}}